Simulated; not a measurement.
{"material": "amorphous SiO₂/largely crystalline HfO₂ with an oxide layer of 75% Eu and 25% Rb", "family": "dipole layers between amorphous silica and largely crystalline hafnia", "design": {"dopant": "Rb", "codopant": "Eu", "share": 75}, "added_cations_1e14_per_cm2": {"Eu": 5.44, "Rb": 1.81}, "method": "Learned potentials made this structure. NEP89 quenched the two films, and PET-MAD relaxed them, and then, with every mass set to 25 u, melted the middle of the stack at 5000 K, held it at 3200 K for 4.5 ps, cooled it to 1400 K in 9 ps and then to 100 K, and relaxed it. r²SCAN in VASP at 420 eV (PAW, Γ point, dipole correction) then relaxed it for up to 12 steps, towards 0.12 eV/Å. Atoms tagged 0 stayed where the potentials put them, and those tagged 2 moved as one body. A threshold shift is the vacuum step of a blank, which is the same stack with a layer of HfO₂, less this stack's. The learned potential is poor for open 4f shells, so it melted Y in place of Eu, and only the DFT relaxation tells the two apart. There Eu is trivalent, with its 4f electrons held in the core, so their levels are left out of the gap. Our DFT code has no PAW file of Eu, Gd or Yb with 4f in the core, so VASP calculated these cells. The undoped ones are our DFT code's.", "check_against_measurements": "This method missed its check: for six elements, differences between mean shifts were 0.32 V off, where 0.25 was allowed and predicting no change gives 0.44. That supports a large change's direction, and not its size. The other quantities are unchecked. No measured shift was compared for Eu. No measured shift was compared for Rb.", "limits": "There is no silicon channel, gate metal or fixed charge, and the layer was put at the interface by hand. The potentials have no explicit long-range electrostatics. PET-MAD's energies favour large dipoles more than r²SCAN's do, so it probably exaggerates differences between layers. The slab's free faces can set its gap. The melt's height is fixed by an assumed volume for each oxide, which the added thickness mostly repeats.", "note": "This is one small glass. Its step scatters from glass to glass by 0.6 to 1.2 V, depending on the layer, so only the mean of many is a prediction. A state's shares are of its weight inside VASP's PAW spheres, and another division would give other shares.", "zero_of_the_shifts": "The blank only adds HfO₂ to HfO₂, which should shift nothing, yet its vacuum step lies 0.26 ± 0.05 V from that of the stack with no layer, for an unknown cause. So the zero of these shifts is unsure by about that much, and those from the blank were mostly more negative than the measured ones.", "threshold_shift_of_all_cells_V": {"mean": -0.809, "standard_error": 0.083, "cells": 127, "mean_from_the_stack_with_no_layer": -0.547}, "r2SCAN": {"vacuum_step_hafnia_less_silica_eV": -0.647, "slab_gap_eV": 4.235, "highest_filled_state_shares": {"O": 0.95, "Si": 0.0, "Hf": 0.05, "Eu": 0.0, "Rb": 0.0}, "lowest_empty_state_shares": {"O": 0.16, "Si": 0.0, "Hf": 0.59, "Eu": 0.26, "Rb": 0.0}, "threshold_shift_V": -0.455, "largest_force_left_eV_per_angstrom": 0.191, "dopants": {"Eu": {"effective_coordination_number": 4.66, "oxygen_bond_angstrom": 2.267, "share_of_its_oxygens_on_Si": 0.26, "share_of_its_oxygens_on_Hf": 0.78}, "Rb": {"effective_coordination_number": 6.53, "oxygen_bond_angstrom": 2.994, "share_of_its_oxygens_on_Si": 0.62, "share_of_its_oxygens_on_Hf": 0.46}}, "Si_O_Si_bridges": 43, "oxygens_on_one_Si": 10, "O_O_bonds": 0}, "structure_from_the_learned_potentials": {"cell_angstrom": [10.5, 10.5, 29.0], "elements": "O Si O Si O O Si Si O Si O Si O O O O Si O O O O Si Si O O O Si O O O O O Si O O O O Si O O O O Si O O Si Si Si O O O Si O O Si O O O O O O Si Si O O O O O Si Si Si Si O O O O O Hf O Hf O Hf O O O O Hf O O O Hf O O O Hf Hf O O O O O Hf O O O Hf O O O O O Hf Hf Hf Hf Hf Hf O O Hf O O O O Hf Hf O Hf O O Hf O Hf O O O O Hf Hf Hf O O O O O Eu O O O Rb O O Eu Eu O Rb Eu Eu O O O Eu", "tags": "110001111000001110101000011001101010100010010100000011001001111111111100121211121111221212211211111221221222122112122122212212122222111122121211111111111111111111", "positions_angstrom": [[2.329, 0.073, 13.317], [6.684, 3.801, 10.68], [5.775, 4.204, 5.376], [0.482, 7.724, 6.019], [7.397, 4.171, 7.385], [2.961, 3.407, 9.667], [5.514, 10.473, 10.383], [4.541, 8.021, 11.656], [7.408, 3.667, 12.133], [7.151, 4.893, 5.939], [1.87, 5.605, 8.254], [2.647, 4.184, 8.264], [4.549, 8.046, 6.277], [10.038, 4.964, 7.25], [7.016, 2.707, 9.508], [7.121, 5.197, 10.014], [6.438, 6.574, 9.61], [0.224, 9.252, 5.474], [7.643, 7.668, 9.526], [6.677, 8.81, 7.39], [5.085, 3.905, 11.034], [1.114, 0.074, 5.927], [10.056, 5.0, 5.619], [2.691, 8.866, 8.18], [0.391, 0.531, 7.295], [1.175, 4.948, 11.983], [3.969, 2.763, 10.768], [0.072, 7.45, 7.594], [1.223, 1.496, 5.146], [10.3, 5.858, 9.794], [8.562, 1.235, 11.923], [8.544, 4.627, 5.115], [3.059, 9.372, 9.656], [0.797, 4.043, 5.139], [0.562, 1.445, 11.963], [3.434, 2.932, 5.43], [6.979, 10.234, 9.747], [5.918, 7.465, 6.908], [4.088, 4.281, 7.529], [10.306, 6.548, 5.137], [6.46, 2.21, 14.77], [8.363, 1.619, 7.48], [0.286, 5.98, 8.275], [9.811, 3.437, 10.792], [2.669, 10.062, 5.98], [8.254, 4.764, 13.094], [9.507, 0.617, 8.103], [7.537, 9.067, 8.735], [5.611, 6.534, 8.2], [2.092, 7.518, 5.967], [8.942, 9.605, 8.207], [4.738, 3.371, 6.333], [4.959, 1.463, 10.596], [9.888, 1.132, 9.581], [7.131, 2.637, 7.87], [1.788, 3.089, 7.392], [9.16, 5.695, 12.097], [5.706, 2.26, 7.103], [6.842, 6.506, 5.971], [9.296, 3.827, 13.944], [4.542, 9.866, 9.263], [9.761, 1.815, 11.026], [4.85, 2.515, 14.908], [5.498, 7.017, 10.829], [2.007, 2.462, 15.397], [3.163, 8.181, 10.773], [5.307, 9.509, 11.706], [2.267, 0.034, 10.509], [2.067, 0.856, 11.944], [10.309, 4.956, 11.159], [1.808, 2.898, 5.755], [3.081, 8.616, 6.614], [8.195, 0.092, 15.299], [2.004, 8.945, 23.881], [9.024, 10.45, 20.293], [5.504, 8.943, 23.877], [4.948, 2.351, 19.446], [7.236, 6.01, 19.639], [0.416, 0.256, 15.613], [3.755, 2.546, 23.444], [9.44, 2.463, 19.323], [4.418, 8.123, 16.782], [4.949, 9.945, 17.93], [4.199, 3.608, 13.896], [3.757, 4.015, 22.053], [7.257, 4.014, 22.062], [2.415, 0.323, 15.413], [2.013, 6.502, 23.826], [2.006, 5.312, 20.269], [0.254, 4.018, 22.065], [7.254, 2.541, 23.448], [4.88, 6.363, 16.142], [5.655, 10.402, 20.246], [9.004, 6.501, 23.833], [3.851, 0.715, 19.29], [0.308, 1.011, 19.661], [1.996, 5.786, 15.004], [5.469, 7.413, 18.843], [7.16, 4.803, 18.109], [2.008, 3.694, 23.873], [7.258, 1.289, 21.862], [6.545, 9.076, 19.072], [3.763, 6.543, 21.867], [0.247, 1.292, 21.867], [5.921, 8.986, 15.755], [5.507, 5.132, 22.35], [0.252, 9.264, 22.068], [7.257, 6.542, 21.871], [1.538, 2.55, 19.015], [3.753, 9.263, 22.061], [9.002, 3.692, 23.881], [2.471, 3.111, 17.268], [5.564, 3.65, 18.049], [3.756, 7.794, 23.454], [1.283, 6.606, 16.769], [0.254, 7.797, 23.461], [9.004, 5.133, 22.357], [1.052, 4.571, 17.199], [5.506, 1.249, 23.813], [7.255, 7.794, 23.458], [3.753, 1.288, 21.862], [2.823, 8.9, 15.859], [7.257, 9.261, 22.063], [5.506, 6.499, 23.827], [6.391, 0.355, 16.247], [0.253, 2.545, 23.451], [10.348, 7.904, 16.07], [5.506, 10.377, 22.344], [0.257, 6.544, 21.876], [9.002, 8.945, 23.885], [2.003, 10.381, 22.35], [5.502, 3.691, 23.874], [3.667, 6.054, 19.54], [0.178, 6.624, 18.508], [0.082, 9.892, 18.374], [8.932, 5.246, 20.29], [2.003, 1.253, 23.818], [9.003, 10.381, 22.351], [9.665, 9.672, 16.59], [2.008, 5.134, 22.351], [2.948, 1.054, 17.477], [9.001, 1.25, 23.824], [2.102, 0.028, 20.201], [5.461, 5.15, 20.193], [4.437, 0.946, 15.126], [8.427, 1.839, 13.935], [7.148, 5.626, 13.858], [4.3, 7.405, 13.086], [6.651, 1.979, 17.558], [7.502, 8.394, 13.415], [7.705, 10.086, 17.795], [3.685, 4.52, 18.279], [0.196, 4.444, 19.261], [5.004, 5.694, 14.22], [2.964, 2.248, 11.939], [1.386, 7.811, 13.174], [7.539, 1.551, 19.597], [10.204, 8.099, 19.875], [4.518, 3.243, 16.355], [8.105, 7.825, 19.412], [2.851, 7.186, 18.03], [1.74, 4.021, 13.871]]}, "structure_after_r2SCAN": {"cell_angstrom": [10.5, 10.5, 29.0], "elements": "O Si O Si O O Si Si O Si O Si O O O O Si O O O O Si Si O O O Si O O O O O Si O O O O Si O O O O Si O O Si Si Si O O O Si O O Si O O O O O O Si Si O O O O O Si Si Si Si O O O O O Hf O Hf O Hf O O O O Hf O O O Hf O O O Hf Hf O O O O O Hf O O O Hf O O O O O Hf Hf Hf Hf Hf Hf O O Hf O O O O Hf Hf O Hf O O Hf O Hf O O O O Hf Hf Hf O O O O O Eu O O O Rb O O Eu Eu O Rb Eu Eu O O O Eu", "tags": "110001111000001110101000011001101010100010010100000011001001111111111100121211121111221212211211111221221222122112122122212212122222111122121211111111111111111111", "positions_angstrom": [[2.112, -0.027, 13.194], [6.653, 3.8, 10.682], [5.775, 4.204, 5.376], [0.482, 7.724, 6.019], [7.397, 4.171, 7.385], [2.969, 3.401, 9.655], [5.498, 10.499, 10.386], [4.49, 8.045, 11.644], [7.371, 3.659, 12.14], [7.151, 4.893, 5.939], [1.87, 5.605, 8.254], [2.647, 4.184, 8.264], [4.549, 8.046, 6.277], [10.038, 4.964, 7.25], [7.001, 2.721, 9.501], [7.092, 5.206, 10.038], [6.419, 6.584, 9.623], [0.224, 9.252, 5.474], [7.632, 7.672, 9.534], [6.677, 8.81, 7.39], [5.054, 3.926, 11.039], [1.114, 0.074, 5.927], [10.056, 5.0, 5.619], [2.691, 8.866, 8.18], [0.391, 0.531, 7.295], [1.112, 4.878, 11.845], [3.952, 2.756, 10.784], [0.072, 7.45, 7.594], [1.223, 1.496, 5.146], [10.228, 5.898, 9.761], [8.471, 1.219, 11.823], [8.544, 4.627, 5.115], [3.002, 9.422, 9.64], [0.797, 4.043, 5.139], [0.474, 1.569, 11.933], [3.434, 2.932, 5.43], [6.945, 10.233, 9.718], [5.918, 7.465, 6.908], [4.088, 4.281, 7.529], [10.306, 6.548, 5.137], [6.215, 2.056, 14.541], [8.363, 1.619, 7.48], [0.286, 5.98, 8.275], [9.658, 3.465, 10.687], [2.669, 10.062, 5.98], [8.226, 4.76, 13.084], [9.507, 0.617, 8.103], [7.537, 9.067, 8.735], [5.611, 6.534, 8.2], [2.092, 7.518, 5.967], [8.942, 9.605, 8.207], [4.738, 3.371, 6.333], [5.014, 1.503, 10.642], [9.895, 1.139, 9.563], [7.131, 2.637, 7.87], [1.788, 3.089, 7.392], [9.11, 5.692, 12.066], [5.706, 2.26, 7.103], [6.842, 6.506, 5.971], [9.305, 3.82, 13.896], [4.471, 9.977, 9.271], [9.675, 1.853, 10.975], [4.606, 2.371, 14.699], [5.47, 7.04, 10.829], [1.814, 2.276, 15.227], [3.14, 8.221, 10.735], [5.281, 9.516, 11.69], [2.102, 0.032, 10.434], [1.929, 0.848, 11.872], [10.225, 4.95, 11.085], [1.808, 2.898, 5.755], [3.081, 8.616, 6.614], [7.887, -0.097, 15.072], [1.723, 8.736, 23.605], [8.784, 10.241, 20.027], [5.223, 8.734, 23.601], [4.685, 2.134, 19.174], [6.951, 5.834, 19.391], [0.091, 0.213, 15.337], [3.474, 2.336, 23.167], [9.203, 2.262, 18.991], [4.127, 7.96, 16.581], [4.667, 9.758, 17.693], [3.998, 3.509, 13.728], [3.476, 3.806, 21.776], [6.976, 3.805, 21.785], [2.137, 0.194, 15.281], [1.732, 6.293, 23.55], [1.726, 5.159, 20.004], [-0.027, 3.809, 21.788], [6.973, 2.332, 23.172], [4.608, 6.175, 16.026], [5.352, 10.18, 19.996], [8.723, 6.292, 23.556], [3.582, 0.513, 19.075], [0.053, 0.84, 19.396], [1.751, 5.88, 14.767], [5.179, 7.23, 18.636], [6.928, 4.582, 17.9], [1.727, 3.485, 23.597], [6.978, 1.08, 21.586], [6.261, 8.889, 18.81], [3.482, 6.334, 21.591], [-0.034, 1.083, 21.59], [5.625, 8.8, 15.536], [5.226, 4.923, 22.073], [-0.029, 9.054, 21.791], [6.976, 6.332, 21.594], [1.293, 2.382, 18.784], [3.472, 9.054, 21.784], [8.722, 3.483, 23.605], [2.256, 2.955, 17.081], [5.301, 3.484, 17.826], [3.475, 7.585, 23.178], [1.042, 6.591, 16.507], [-0.027, 7.588, 23.185], [8.724, 4.924, 22.081], [0.913, 4.447, 16.831], [5.225, 1.04, 23.537], [6.974, 7.584, 23.181], [3.472, 1.079, 21.585], [2.484, 8.734, 15.722], [6.976, 9.052, 21.787], [5.225, 6.29, 23.551], [6.079, 0.176, 15.993], [-0.028, 2.336, 23.175], [10.072, 7.851, 15.758], [5.224, 10.168, 22.068], [-0.024, 6.335, 21.599], [8.722, 8.735, 23.609], [1.722, 10.171, 22.074], [5.221, 3.482, 23.598], [3.406, 5.883, 19.313], [-0.142, 6.473, 18.14], [-0.18, 9.78, 18.071], [8.645, 5.085, 20.038], [1.722, 1.044, 23.542], [8.722, 10.172, 22.075], [9.381, 9.574, 16.325], [1.727, 4.925, 22.075], [2.67, 0.86, 17.27], [8.72, 1.041, 23.548], [1.81, -0.185, 19.941], [5.195, 4.95, 19.938], [4.175, 0.798, 14.936], [8.316, 1.755, 13.894], [7.138, 5.61, 13.869], [4.203, 7.406, 13.049], [6.35, 1.814, 17.254], [7.551, 8.281, 13.201], [7.413, 9.934, 17.556], [3.44, 4.347, 18.074], [-0.093, 4.294, 18.923], [4.904, 5.57, 14.055], [2.918, 2.146, 11.862], [1.22, 7.773, 12.924], [7.264, 1.379, 19.306], [9.931, 7.943, 19.615], [4.256, 3.082, 16.156], [7.803, 7.642, 19.12], [2.577, 7.044, 17.847], [1.31, 3.992, 13.878]]}, "run_times": ["melt and quench of 2 cells with the learned potential PET-MAD, 64 runs (162 atoms): 2,958 to 5,435 s each on 4 vCPUs (AMD EPYC, Intel Xeon).", "r²SCAN relaxation in VASP, 127 runs (162 atoms): 1,085 to 6,194 s each on 16 vCPUs (AMD EPYC, Intel Xeon).", "HSE06 single point in VASP, 4 runs (162 atoms): 1,265 to 1,934 s each on 16 vCPUs (AMD EPYC, Intel Xeon)."]}